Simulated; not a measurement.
{"material": "amorphous Al₅₁Hf₂₆Y₂₃ oxide", "family": "amorphous high-κ oxides", "design": {"base": "Al", "second": "Y", "second_percent": 23, "third": "Hf", "third_percent": 26, "fourth": null, "fourth_percent": 0, "nitrogen": 0}, "nominal_atomic_percent": {"Al": 19.39, "Hf": 9.89, "O": 61.98, "Y": 8.75}, "method": "One cell of this glass, which learned potentials quenched from the melt and DFT then relaxed. One cell's values scatter about the glass's. Springs kept the hot anions from pairing. So fast a quench leaves more disorder than a real glass has, and the composition may really crystallise or unmix. VASP then calculated the cells in r²SCAN+rVV10 at one k-point, without spin. A cell counts as relaxed if no force is over 0.15 eV/Å. A learned potential proposes how the ions follow a strain or a field, and directions in which it slides are pinned. That can leave one cell's modulus a fifth too high. The moduli are Voigt's averages, an upper bound. Neighbours are counted within 1.32 times the cation's usual distance to its three nearest anions, and their means are over the cations. The mean bond length averages each kind of bond's median. The formation energy is from the elements' crystals and molecules, whose runs had their own cutoff and k-meshes, with no correction. The electrons' responses are plain r²SCAN's. The spectrum is of independent electrons on a finer mesh, with the empty bands raised by HSE06's shift. Tauc's line is fitted where α is 30,000 to 200,000 per cm, and no gap is given where it ends well below the cells' lowest transitions. The index is at 633 nm, from ε∞ in a finite field, with that spectrum's dispersion.", "check_against_measurements": {"summary": "Against measurements on dense films and bulk glasses of oxides and oxynitrides, this method's mean error, and its root-mean-square error in a change, were: density 1% low and 5% (45 cases); Young's modulus 18% low and 21% (29 cases); index 1% high and 3% (34 cases); dielectric constant κ 3% low and 37% (76 cases); Tauc gap 13% low and 23% (31 cases, and 1 with no value). Over amorphous materials of all sorts, they were 1% high and 2% for 50 bond lengths, and 1% high and 13% for 53 coordination numbers. No formation energy or thermal conductivity was compared.", "properties": {"density": {"bar": "met", "least_change_taken_as_resolved": "12%"}, "Young's modulus": {"bar": "missed, with an error in a change of 21% (23% among films), against a bar of 11% and 64% for predicting no change", "least_change_taken_as_resolved": "26%"}, "refractive index": {"bar": "missed, with an error in a change of 4.1% among films, against a bar of 3.5% and 19% for predicting no change", "least_change_taken_as_resolved": "7%"}, "dielectric constant κ": {"bar": "missed, with an error in a change of 37% (45% among films), against a bar of 15% and 90% for predicting no change", "least_change_taken_as_resolved": "57%"}, "Tauc gap": {"bar": "missed, with an error in a change of 23%, against a bar of 9% and 39% for predicting no change", "least_change_taken_as_resolved": "26%"}, "mean bond length": {"bar": "missed, with an error in a change of 2.7% among films, against a bar of 2% and 22% for predicting no change", "least_change_taken_as_resolved": "4%"}, "mean coordination number": {"bar": "missed, with an error in a change of 13% (15% among films), against a bar of 10% and 69% for predicting no change", "least_change_taken_as_resolved": "17%"}}}, "atoms_in_the_cell": {"Al": 20, "Hf": 10, "O": 62, "Y": 8}, "density_g_per_cm3": 5.607, "youngs_modulus_gpa": 132.428, "mean_coordination": 5.447, "mean_bond_length_angstrom": 2.02, "formation_energy_ev_per_atom": -3.509, "static_dielectric_constant": 13.596, "refractive_index": 1.869, "tauc_gap_ev": 6.01, "bulk_modulus_gpa": 94.696, "shear_modulus_gpa": 52.264, "electronic_dielectric_constant": 3.417, "hse06_gap_between_levels_at_gamma_ev": 5.687, "failures": [], "structure_from_the_learned_potential": {"cubic_cell_side_angstrom": 10.625, "positions_angstrom": {"Al": [[8.976, 0.799, 5.808], [5.0, 8.764, 4.909], [1.837, 1.751, 6.744], [2.717, 5.749, 3.219], [4.395, 4.984, 9.557], [5.823, 0.282, 9.606], [9.337, 10.491, 3.06], [6.735, 9.697, 7.109], [3.142, 6.666, 5.632], [0.434, 3.315, 2.098], [9.552, 2.758, 10.184], [0.559, 10.266, 7.803], [8.845, 4.874, 1.734], [2.008, 4.949, 7.984], [1.444, 1.727, 4.191], [1.91, 6.798, 10.58], [8.332, 8.681, 4.764], [3.186, 8.252, 2.388], [5.607, 6.151, 3.08], [3.571, 9.46, 10.357]], "Hf": [[6.162, 9.225, 2.042], [7.053, 6.313, 6.214], [6.233, 3.06, 0.611], [3.491, 3.235, 2.036], [10.102, 3.462, 6.88], [4.617, 4.112, 6.074], [4.438, 1.073, 4.865], [1.43, 9.084, 4.858], [9.398, 7.631, 0.927], [7.049, 6.602, 9.591]], "O": [[9.499, 6.47, 2.544], [4.183, 3.729, 0.173], [3.842, 4.242, 7.999], [8.246, 2.278, 6.38], [2.981, 0.395, 0.097], [0.346, 1.54, 2.836], [7.295, 4.027, 2.005], [7.138, 0.232, 8.409], [10.047, 3.892, 0.756], [5.61, 2.614, 4.876], [8.353, 5.932, 0.356], [2.009, 0.408, 5.267], [7.88, 2.134, 10.427], [1.675, 4.367, 2.833], [6.608, 8.02, 4.97], [9.822, 9.793, 1.429], [3.396, 8.498, 5.706], [4.88, 6.356, 6.311], [3.22, 5.024, 4.908], [2.554, 8.216, 9.747], [8.702, 1.17, 4.079], [6.516, 5.357, 4.372], [6.437, 4.388, 6.864], [8.944, 4.6, 5.661], [0.762, 8.85, 6.727], [2.011, 9.447, 2.862], [9.201, 3.414, 8.631], [4.228, 7.362, 3.617], [10.429, 0.977, 6.847], [0.179, 7.068, 10.314], [4.986, 6.645, 9.552], [4.283, 8.876, 1.206], [5.339, 10.217, 6.111], [10.128, 9.47, 4.302], [8.99, 7.227, 5.566], [7.906, 9.385, 3.118], [1.839, 2.588, 0.983], [6.545, 10.483, 0.538], [10.086, 9.412, 8.852], [1.462, 3.15, 7.959], [6.311, 4.526, 9.705], [6.468, 8.037, 7.664], [5.006, 9.997, 3.594], [0.911, 2.806, 5.443], [5.306, 1.92, 9.435], [8.204, 6.258, 8.031], [10.426, 1.26, 10.277], [4.719, 9.705, 9.087], [2.438, 5.37, 9.709], [3.061, 1.915, 3.545], [3.579, 2.214, 6.343], [8.172, 9.89, 6.098], [7.936, 8.331, 10.352], [6.397, 7.259, 1.978], [0.332, 5.299, 7.233], [9.668, 3.984, 3.166], [5.173, 2.168, 2.001], [2.481, 6.531, 7.268], [4.289, 5.047, 2.535], [2.352, 6.84, 1.704], [1.685, 6.958, 4.408], [2.041, 0.561, 8.083]], "Y": [[7.713, 3.325, 4.288], [8.695, 10.484, 10.092], [1.164, 0.366, 1.159], [10.187, 7.315, 7.87], [2.936, 2.194, 9.481], [4.13, 7.891, 7.964], [7.1, 2.807, 8.2], [10.325, 5.731, 4.435]]}}, "structure_relaxed_by_dft": {"cubic_cell_side_angstrom": 10.605, "positions_angstrom": {"Al": [[8.954, 0.789, 5.787], [5.004, 8.737, 4.883], [1.831, 1.742, 6.731], [2.709, 5.738, 3.209], [4.379, 4.979, 9.543], [5.812, 0.296, 9.585], [9.329, 10.473, 3.046], [6.725, 9.672, 7.1], [3.145, 6.655, 5.617], [0.428, 3.304, 2.093], [9.548, 2.763, 10.159], [0.546, 10.244, 7.795], [8.833, 4.877, 1.738], [2.0, 4.939, 7.954], [1.436, 1.714, 4.177], [1.894, 6.791, 10.563], [8.332, 8.656, 4.75], [3.198, 8.237, 2.385], [5.6, 6.126, 3.074], [3.573, 9.448, 10.335]], "Hf": [[6.167, 9.201, 2.007], [7.064, 6.293, 6.207], [6.221, 3.056, 0.611], [3.48, 3.225, 2.036], [10.07, 3.436, 6.858], [4.616, 4.108, 6.056], [4.423, 1.055, 4.852], [1.438, 9.063, 4.85], [9.358, 7.626, 0.956], [7.023, 6.604, 9.587]], "O": [[9.488, 6.455, 2.559], [4.166, 3.726, 0.18], [3.828, 4.239, 7.982], [8.233, 2.27, 6.366], [3.009, 0.409, 0.109], [0.331, 1.522, 2.829], [7.278, 4.042, 2.002], [7.125, 0.241, 8.388], [10.03, 3.896, 0.754], [5.599, 2.598, 4.888], [8.343, 5.929, 0.358], [2.011, 0.406, 5.261], [7.879, 2.142, 10.413], [1.666, 4.353, 2.836], [6.61, 7.993, 4.958], [9.815, 9.773, 1.421], [3.393, 8.493, 5.68], [4.87, 6.35, 6.292], [3.209, 5.01, 4.896], [2.53, 8.219, 9.738], [8.664, 1.16, 4.061], [6.476, 5.324, 4.38], [6.421, 4.389, 6.87], [8.894, 4.597, 5.658], [0.763, 8.836, 6.713], [2.023, 9.435, 2.86], [9.185, 3.424, 8.613], [4.229, 7.343, 3.612], [10.409, 0.976, 6.828], [0.167, 7.074, 10.317], [4.958, 6.643, 9.541], [4.291, 8.846, 1.193], [5.333, 10.187, 6.095], [10.111, 9.458, 4.296], [8.989, 7.209, 5.559], [7.909, 9.34, 3.095], [1.824, 2.581, 0.988], [6.53, 10.507, 0.54], [10.041, 9.386, 8.83], [1.446, 3.141, 7.938], [6.288, 4.532, 9.698], [6.461, 8.013, 7.658], [5.018, 9.97, 3.567], [0.9, 2.801, 5.42], [5.299, 1.934, 9.414], [8.2, 6.252, 8.037], [10.423, 1.262, 10.234], [4.721, 9.687, 9.067], [2.415, 5.361, 9.687], [3.048, 1.894, 3.532], [3.566, 2.209, 6.332], [8.157, 9.863, 6.084], [7.871, 8.339, 10.394], [6.392, 7.227, 1.968], [0.337, 5.278, 7.167], [9.649, 3.964, 3.164], [5.171, 2.172, 2.017], [2.465, 6.526, 7.247], [4.28, 5.035, 2.535], [2.355, 6.826, 1.701], [1.689, 6.945, 4.392], [2.03, 0.554, 8.074]], "Y": [[7.685, 3.314, 4.268], [8.676, 10.476, 10.078], [1.174, 0.363, 1.148], [10.18, 7.288, 7.855], [2.93, 2.194, 9.456], [4.119, 7.883, 7.938], [7.085, 2.811, 8.188], [10.329, 5.686, 4.453]]}}, "run_times": ["melt and quench on the learned potential PET-MAD-S 1.6 (with VASP's single points, to correct its pressure), 6 runs (97 to 100 atoms): 6,262 to 12,706 s each on 4 vCPUs (AMD EPYC).", "r²SCAN+rVV10 relaxation in VASP, 6 runs (97 to 100 atoms): 306 to 577 s each on 16 vCPUs (AMD EPYC, Intel Xeon).", "r²SCAN response to a field in VASP, 4 runs (100 atoms): 783 to 2,459 s each on 16 vCPUs (AMD EPYC, Intel Xeon).", "r²SCAN+rVV10 force constants in VASP, 4 runs (100 atoms): 438 to 659 s each on 16 vCPUs (AMD EPYC, Intel Xeon).", "r²SCAN+rVV10 elastic constants in VASP, 6 runs (97 to 100 atoms): 642 to 1,635 s each on 16 vCPUs (AMD EPYC, Intel Xeon).", "HSE06 levels in VASP, 4 runs (100 atoms): 145 to 380 s each on 16 vCPUs (AMD EPYC, Intel Xeon).", "r²SCAN optical spectrum in VASP, 4 runs (100 atoms): 532 to 862 s each on 16 vCPUs (AMD EPYC, Intel Xeon)."]}